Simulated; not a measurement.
{"formula": "CdGeP2", "space_group": "I-42d", "property": "point defect", "of": {"defect": "Cd on Ge's site"}, "method": {"name": "r²SCAN supercell at one k-point, searched from several starting structures in PBEsol, corrected for its size, and set against HSE06's band edges", "program": "VASP 6.6.1, with our DFT code for the band edges and the permittivity, and pydefect 0.10.1 for the correction", "known_error": "This sort of defect wasn't checked systematically, but donors' levels deeper than 0.1 eV were 0.4 eV from measured ones on average, and anion vacancies' 0.6 eV; formation energies were 0.5 eV off for Schottky and Frenkel pairs, nearly all in halides, and a like calculation of neutral oxygen vacancies was 0.8 eV off."}, "notes": ["Charges from +2 to −2 were calculated, in a supercell of 48 atoms whose images lie 10.6 Å apart. There, at one mean-value k-point, away from Γ, VASP relaxed 13 defect structures with PBEsol, and then, with r²SCAN, the best at each charge that the defect held. A relaxation stops, often at its first step in the second functional, once it is predicted to gain under 4 meV more in the first or 8 meV in the second, and that gain is counted. One that runs out of steps may have up to 50 meV left. The size correction (after Kumagai and Oba) uses a static permittivity of 13.2 to 13.3 by axis.", "The remaining notes are on the crystal's structure and ground state.", "The gap in r²SCAN is typically 20 to 30% too narrow, by our tests."], "caution": "Some of these results are doubtful; see the notes after them.", "structure": {"cell": {"a": 5.76, "c": 10.828}, "sites": [["Cd", "4a", 0, 0, 0], ["Ge", "4b", 0, 0, 0.5], ["P", "8d", 0.2834, 0.25, 0.125]], "relaxed_in": "r²SCAN", "starting_structure": "a measured one from the Crystallography Open Database"}, "values": {"host_band_gap_eV": 1.67, "stable_charges": [0, -1, -2], "transition_levels": [{"charges": "0/-1", "above_valence_band_eV": 0.06, "below_conduction_band_eV": 1.61, "kind": "probably a shallow acceptor"}, {"charges": "-1/-2", "above_valence_band_eV": 0.46, "below_conduction_band_eV": 1.21}], "formation_energy_with_fermi_level_at_valence_band_top_eV": {"0": 2.35, "-1": 2.41, "-2": 2.87}, "formation_energy_with_fermi_level_in_mid_gap_eV": 1.2, "growth_for_these_energies": {"favours_the_defect": "most", "chemical_potentials_from_elements_at_0_K_eV": {"Cd": -0.07, "Ge": -0.07}, "in_equilibrium_with": ["solid CdP₂ from the Materials Project", "solid Cd₃P₂ from the Materials Project"]}, "opposite_growth": {"chemical_potentials_from_elements_at_0_K_eV": {"Cd": -0.59, "Ge": 0.0}, "in_equilibrium_with": ["solid GeP from the Materials Project"], "adds_to_formation_energy_eV": 0.59}, "unpaired_electrons": {"0": 0, "-1": 1, "-2": 0}}, "ground_state": {"method": "r²SCAN", "program": "our DFT code", "energy_above_hull_meV_per_atom": 0, "magnetic_order": "none"}, "notes_on_the_results": {"notes": ["Aligned by the mean electrostatic potential, HSE06's valence-band top lies 0.26 eV below r²SCAN's, and its conduction-band bottom 0.15 eV above r²SCAN's, whose gap is 1.26 eV with the supercell's settings. Unless it is said below, a deep level stays put while those edges move, so its depth changes by that edge's shift.", "At a charge of 0 and −1 the hole has a wide orbital made of the band's own states, so that hole's energy is counted from the valence-band top, and moves with it from r²SCAN to HSE06.", "At a charge of −2, it has 4 P at 2.50 Å, where Ge had 4 P at 2.34 Å. At a charge of −1, with one unpaired electron and 35% of the atoms' spin on two P, it has 4 P at 2.49 to 2.54 Å, where Ge had 4 P at 2.34 Å. At a charge of 0, it has 4 P at 2.48 to 2.56 Å, where Ge had 4 P at 2.34 Å.", "The following capture's numbers are only for information, and aren't settled, since a carrier has a wide orbital, which so small a cell confines. At a charge of −1 the defect can capture an electron from the conduction-band bottom, which frees 1.21 eV. The atoms then move, by 1.2 amu^½ Å in mass-weighted distance, and give 0.10 eV to phonons, so the emission peaks at 1.11 eV. Of that relaxation, 0.04 eV is the correction for the cell's size, mostly for the ions' polarisation beyond it. The motion and its forces are only those within the cell. They relax too little within the cell for the phonons' energy to be told from noise, but by a classical estimate the band is 0.17 eV wide at half its height at 300 K. As it came, that energy is 28 meV, for a Huang–Rhys factor of 3.6, which is only for information. The two states' parabolas cross 3.0 eV up, which is the classical barrier to capture without light. Any error in HSE06's gap passes into these energies.", "With the Fermi level at the valence-band top, the formation energy is 2.96 eV at a charge of +2 and 2.51 eV at +1. By these runs those charges are never stable, and in a larger cell the defect may not keep them.", "With the Fermi level less than 0.24 eV below the conduction-band bottom its energy is below zero, so it would form until it had pushed the Fermi level back.", "The level (0/−1) is probably shallow, since nearly all of its depth is the correction for the cell's size. Only the nearest neighbours are listed, so longer bonds may be left out."]}, "run_times": {"this_property": ["Our DFT code, r²SCAN single point (8 atoms, 75 k-points): 7 s on 4 vCPUs (Intel Xeon).", "Our DFT code, HSE06 single point with band energies (8 atoms, 75 k-points, bands at 3 k-points): 31 s on 16 vCPUs (AMD EPYC).", "Our DFT code, r²SCAN single point with band energies (8 atoms, 5×5×5 k-mesh, bands at 4 k-points): 11 s on 4 vCPUs (Intel Xeon).", "Our DFT code, r²SCAN DFPT Γ-point phonons, permittivity and Born charges with their ground state (8 atoms, 147 k-points, 256-point k-mesh for the field's response in a reduced basis): 2.2 min on 16 vCPUs (AMD EPYC).", "Our DFT code, r²SCAN DFPT permittivity and Born charges with their ground state (8 atoms, 600 k-points, 1,152-point non-uniform k-mesh for the field's response in a reduced basis): 15 min on 16 vCPUs (Intel Xeon).", "pydefect, finite-size charge corrections, 15 runs: 1 to 3 s each on 4 vCPUs, summing to 30 s.", "Its runs, timed or not, include those on the perfect crystal, and any on an element, but not those behind its hull of competing phases."]}}